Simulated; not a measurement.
{"material": "amorphous Ta₀.₆Zr₀.₄O₂.₃ on GaN", "family": "amorphous insulators on GaN and silicon carbide", "design": {"channel": "GaN", "host": "Ta", "guest": "Zr", "share": 0.4, "nitrogen": 0}, "what": "one periodic stack of amorphous Ta₀.₆Zr₀.₄O₂.₃ and GaN(0001), with two interfaces", "formula": "Ga120Ta18Zr12H18N120O78", "method": "Quenched from the melt with the learned potential PET-MAD, and partly relaxed in r²SCAN with the channel's inner planes held. The barriers use this stack's line-up, HSE06 edges for the channel, and dielectric-dependent PBE0 edges for the vibrating glass. The channel is two mirrored halves, whose backs are capped with hydrogen and face each other across a gap.", "check_against_measurements": {"summary": "Barriers for holes were compared with 18 photoemission values from three groups, mostly of simple oxides on GaN. A change of insulator within one group's values was 0.63 eV off, against 1.03 eV for predicting no change, but among the metal oxides alone it was hardly better than predicting no change. Barriers for electrons failed the same check (1.6 eV off, no better than no change), and oxynitrides, the interface's own dipole and the other properties are unchecked.", "properties": {"barrier for holes": {"bar": "missed, with an error in a change of 0.63 eV, where 0.5 was allowed and predicting no change gives 1.03", "least_change_taken_as_resolved": "0.65 eV"}}, "failed": {"barrier for electrons": "an error in a change of 1.63 eV, against a bar of 0.50 and 1.60 for predicting no change"}}, "known_limit": "Against 12 measured cases on GaN and SiC, ten of this method's conduction edges were within about 0.8 eV, as often high as low. MgO's was about 3 eV too low, and that of an oxide of Al and Ti 1.5 eV too high. So a change in the barrier for electrons between insulators was no better than predicting none.", "caveats": ["By our own rule, a cell is partly crystallised if its cations' strongest Bragg peak is over half a perfect crystal's. Glassy ones have 0.15 to 0.4 of it, and some lie between.", "The hybrid's gaps of these glasses can miss those of real films by about 2 eV either way. Silica's is 9.9 eV against a measured 8.9 (Afanas'ev and Stesmans, 2000), and MgO's barriers on GaN are 2.3 eV for holes and 0.1 for electrons, against a measured 1.2 and 2.8 (Supardan and colleagues, 2019)."], "against_photoemission": "This very pair wasn't compared. In the check's Ta₂O₅ on GaN, the insulator's conduction edge over the channel's valence edge is 0.78 eV above one group's measured value, and the barrier for holes is 0.44 eV above one group's measured value. This design may miss by another amount.", "quench_ps": 13.8, "partly_crystallised": false, "strongest_bragg_peak_of_the_cations": 0.331, "barriers_ev": {"electrons": 1.652, "holes": 0.68}, "r2scan_gap_at_one_k_point_ev": 2.294, "largest_force_left_ev_angstrom": 0.069, "structure_from_learned_potential": {"lattice_angstrom": [[9.567, 5.524, 0.0], [-9.567, 5.524, 0.0], [0.0, 0.0, 45.07]], "sites_fractional": [["Ga", 0.0017, 0.5045, 0.6227], ["Ga", 0.1714, 0.8384, 0.6222], ["Ga", 0.0045, 0.0023, 0.624], ["Ga", 0.1672, 0.3357, 0.6232], ["Ga", 0.3333, 0.6655, 0.6218], ["Ga", 0.3332, 0.1692, 0.6235], ["Ga", 0.5003, 0.5027, 0.6189], ["Ga", 0.6658, 0.8368, 0.6182], ["Ga", 0.5062, 0.0047, 0.6243], ["Ga", 0.6681, 0.3353, 0.6235], ["Ga", 0.8375, 0.671, 0.6204], ["Ga", 0.8347, 0.1638, 0.6223], ["N", 0.1682, 0.6705, 0.6083], ["N", 0.3406, 0.006, 0.6093], ["N", 0.1674, 0.1695, 0.6088], ["N", 0.3319, 0.4987, 0.6073], ["N", 0.4967, 0.835, 0.6078], ["N", 0.5009, 0.3345, 0.6081], ["N", 0.6686, 0.6695, 0.6069], ["N", 0.8379, 0.9993, 0.6074], ["N", 0.671, 0.1702, 0.6089], ["N", 0.8345, 0.502, 0.6088], ["N", 0.0042, 0.8377, 0.6081], ["N", 0.9994, 0.3352, 0.609], ["Ga", 0.1667, 0.6673, 0.565], ["Ga", 0.335, 0.0013, 0.5656], ["Ga", 0.1669, 0.1671, 0.5654], ["Ga", 0.3323, 0.4993, 0.5643], ["Ga", 0.4985, 0.8338, 0.5646], ["Ga", 0.4999, 0.3325, 0.5649], ["Ga", 0.6671, 0.6669, 0.5638], ["Ga", 0.8352, 0.0006, 0.5644], ["Ga", 0.6671, 0.167, 0.5654], ["Ga", 0.8333, 0.4995, 0.5651], ["Ga", 0.0011, 0.8348, 0.5649], ["Ga", 1.0, 0.3335, 0.5654], ["N", 0.0, 0.5, 0.5507], ["N", 0.1667, 0.8333, 0.5507], ["N", 0.0, 0.0, 0.5507], ["N", 0.1667, 0.3333, 0.5507], ["N", 0.3333, 0.6667, 0.5507], ["N", 0.3333, 0.1667, 0.5507], ["N", 0.5, 0.5, 0.5507], ["N", 0.6667, 0.8333, 0.5507], ["N", 0.5, 0.0, 0.5507], ["N", 0.6667, 0.3333, 0.5507], ["N", 0.8333, 0.6667, 0.5507], ["N", 0.8333, 0.1667, 0.5507], ["Ga", 0.0, 0.5, 0.5073], ["Ga", 0.1667, 0.8333, 0.5073], ["Ga", 0.0, 0.0, 0.5073], ["Ga", 0.1667, 0.3333, 0.5073], ["Ga", 0.3333, 0.6667, 0.5073], ["Ga", 0.3333, 0.1667, 0.5073], ["Ga", 0.5, 0.5, 0.5073], ["Ga", 0.6667, 0.8333, 0.5073], ["Ga", 0.5, 0.0, 0.5073], ["Ga", 0.6667, 0.3333, 0.5073], ["Ga", 0.8333, 0.6667, 0.5073], ["Ga", 0.8333, 0.1667, 0.5073], ["N", 0.1667, 0.6667, 0.4931], ["N", 0.3333, 1.0, 0.4931], ["N", 0.1667, 0.1667, 0.4931], ["N", 0.3333, 0.5, 0.4931], ["N", 0.5, 0.8333, 0.4931], ["N", 0.5, 0.3333, 0.4931], ["N", 0.6667, 0.6667, 0.4931], ["N", 0.8333, 1.0, 0.4931], ["N", 0.6667, 0.1667, 0.4931], ["N", 0.8333, 0.5, 0.4931], ["N", 0.0, 0.8333, 0.4931], ["N", 1.0, 0.3333, 0.4931], ["Ga", 0.1667, 0.6667, 0.4497], ["Ga", 0.3333, 1.0, 0.4497], ["Ga", 0.1667, 0.1667, 0.4497], ["Ga", 0.3333, 0.5, 0.4497], ["Ga", 0.5, 0.8333, 0.4497], ["Ga", 0.5, 0.3333, 0.4497], ["Ga", 0.6667, 0.6667, 0.4497], ["Ga", 0.8333, 1.0, 0.4497], ["Ga", 0.6667, 0.1667, 0.4497], ["Ga", 0.8333, 0.5, 0.4497], ["Ga", 0.0, 0.8333, 0.4497], ["Ga", 1.0, 0.3333, 0.4497], ["N", 0.0, 0.5, 0.4355], ["N", 0.1667, 0.8333, 0.4355], ["N", 0.0, 0.0, 0.4355], ["N", 0.1667, 0.3333, 0.4355], ["N", 0.3333, 0.6667, 0.4355], ["N", 0.3333, 0.1667, 0.4355], ["N", 0.5, 0.5, 0.4355], ["N", 0.6667, 0.8333, 0.4355], ["N", 0.5, 0.0, 0.4355], ["N", 0.6667, 0.3333, 0.4355], ["N", 0.8333, 0.6667, 0.4355], ["N", 0.8333, 0.1667, 0.4355], ["Ga", 0.0, 0.5, 0.392], ["Ga", 0.1667, 0.8333, 0.392], ["Ga", 0.0, 0.0, 0.392], ["Ga", 0.1667, 0.3333, 0.392], ["Ga", 0.3333, 0.6667, 0.392], ["Ga", 0.3333, 0.1667, 0.392], ["Ga", 0.5, 0.5, 0.392], ["Ga", 0.6667, 0.8333, 0.392], ["Ga", 0.5, 0.0, 0.392], ["Ga", 0.6667, 0.3333, 0.392], ["Ga", 0.8333, 0.6667, 0.392], ["Ga", 0.8333, 0.1667, 0.392], ["N", 0.1667, 0.6667, 0.3778], ["N", 0.3333, 1.0, 0.3778], ["N", 0.1667, 0.1667, 0.3778], ["N", 0.3333, 0.5, 0.3778], ["N", 0.5, 0.8333, 0.3778], ["N", 0.5, 0.3333, 0.3778], ["N", 0.6667, 0.6667, 0.3778], ["N", 0.8333, 1.0, 0.3778], ["N", 0.6667, 0.1667, 0.3778], ["N", 0.8333, 0.5, 0.3778], ["N", 0.0, 0.8333, 0.3778], ["N", 1.0, 0.3333, 0.3778], ["H", 0.3333, 1.0, 0.3552], ["H", 0.1667, 0.1667, 0.3552], ["H", 0.3333, 0.5, 0.3552], ["H", 0.5, 0.8333, 0.3552], ["H", 0.6667, 0.6667, 0.3552], ["H", 0.6667, 0.1667, 0.3552], ["H", 0.8333, 0.5, 0.3552], ["H", 0.0, 0.8333, 0.3552], ["H", 1.0, 0.3333, 0.3552], ["Ga", 0.9997, 0.5012, 0.0013], ["Ga", 0.1682, 0.8348, 0.0015], ["Ga", 0.9998, 0.0038, 0.0036], ["Ga", 0.1643, 0.3343, 0.9995], ["Ga", 0.3349, 0.6692, 0.9996], ["Ga", 0.3352, 0.1697, 1.0], ["Ga", 0.4987, 0.5013, 0.9986], ["Ga", 0.6705, 0.8367, 0.9993], ["Ga", 0.5038, 0.0032, 0.9995], ["Ga", 0.6652, 0.3349, 0.0008], ["Ga", 0.834, 0.6701, 1.0], ["Ga", 0.8334, 0.1704, 0.9993], ["N", 0.1681, 0.6667, 0.0149], ["N", 0.3358, 0.0032, 0.0136], ["N", 0.1694, 0.1706, 0.0146], ["N", 0.3321, 0.5011, 0.0132], ["N", 0.5015, 0.8332, 0.0136], ["N", 0.4989, 0.3364, 0.0146], ["N", 0.6651, 0.6673, 0.0135], ["N", 0.832, 0.0042, 0.0151], ["N", 0.6688, 0.1713, 0.0146], ["N", 0.8334, 0.5031, 0.0137], ["N", 0.0015, 0.8355, 0.015], ["N", 0.9996, 0.3348, 0.0143], ["Ga", 0.1673, 0.6663, 0.0579], ["Ga", 0.3343, 0.0009, 0.0573], ["Ga", 0.1679, 0.168, 0.0578], ["Ga", 0.3334, 0.5002, 0.057], ["Ga", 0.5003, 0.8331, 0.0571], ["Ga", 0.4998, 0.3341, 0.0576], ["Ga", 0.666, 0.6666, 0.0571], ["Ga", 0.8323, 0.0006, 0.058], ["Ga", 0.6673, 0.1673, 0.0575], ["Ga", 0.8332, 0.5004, 0.0575], ["Ga", 0.0002, 0.833, 0.0581], ["Ga", 0.9999, 0.333, 0.0576], ["N", 0.0, 0.5, 0.0718], ["N", 0.1667, 0.8333, 0.0718], ["N", 0.0, 0.0, 0.0718], ["N", 0.1667, 0.3333, 0.0718], ["N", 0.3333, 0.6667, 0.0718], ["N", 0.3333, 0.1667, 0.0718], ["N", 0.5, 0.5, 0.0718], ["N", 0.6667, 0.8333, 0.0718], ["N", 0.5, 0.0, 0.0718], ["N", 0.6667, 0.3333, 0.0718], ["N", 0.8333, 0.6667, 0.0718], ["N", 0.8333, 0.1667, 0.0718], ["Ga", 0.0, 0.5, 0.1152], ["Ga", 0.1667, 0.8333, 0.1152], ["Ga", 0.0, 0.0, 0.1152], ["Ga", 0.1667, 0.3333, 0.1152], ["Ga", 0.3333, 0.6667, 0.1152], ["Ga", 0.3333, 0.1667, 0.1152], ["Ga", 0.5, 0.5, 0.1152], ["Ga", 0.6667, 0.8333, 0.1152], ["Ga", 0.5, 0.0, 0.1152], ["Ga", 0.6667, 0.3333, 0.1152], ["Ga", 0.8333, 0.6667, 0.1152], ["Ga", 0.8333, 0.1667, 0.1152], ["N", 0.1667, 0.6667, 0.1295], ["N", 0.3333, 1.0, 0.1295], ["N", 0.1667, 0.1667, 0.1295], ["N", 0.3333, 0.5, 0.1295], ["N", 0.5, 0.8333, 0.1295], ["N", 0.5, 0.3333, 0.1295], ["N", 0.6667, 0.6667, 0.1295], ["N", 0.8333, 1.0, 0.1295], ["N", 0.6667, 0.1667, 0.1295], ["N", 0.8333, 0.5, 0.1295], ["N", 0.0, 0.8333, 0.1295], ["N", 1.0, 0.3333, 0.1295], ["Ga", 0.1667, 0.6667, 0.1729], ["Ga", 0.3333, 1.0, 0.1729], ["Ga", 0.1667, 0.1667, 0.1729], ["Ga", 0.3333, 0.5, 0.1729], ["Ga", 0.5, 0.8333, 0.1729], ["Ga", 0.5, 0.3333, 0.1729], ["Ga", 0.6667, 0.6667, 0.1729], ["Ga", 0.8333, 1.0, 0.1729], ["Ga", 0.6667, 0.1667, 0.1729], ["Ga", 0.8333, 0.5, 0.1729], ["Ga", 0.0, 0.8333, 0.1729], ["Ga", 1.0, 0.3333, 0.1729], ["N", 0.0, 0.5, 0.1871], ["N", 0.1667, 0.8333, 0.1871], ["N", 0.0, 0.0, 0.1871], ["N", 0.1667, 0.3333, 0.1871], ["N", 0.3333, 0.6667, 0.1871], ["N", 0.3333, 0.1667, 0.1871], ["N", 0.5, 0.5, 0.1871], ["N", 0.6667, 0.8333, 0.1871], ["N", 0.5, 0.0, 0.1871], ["N", 0.6667, 0.3333, 0.1871], ["N", 0.8333, 0.6667, 0.1871], ["N", 0.8333, 0.1667, 0.1871], ["Ga", 0.0, 0.5, 0.2305], ["Ga", 0.1667, 0.8333, 0.2305], ["Ga", 0.0, 0.0, 0.2305], ["Ga", 0.1667, 0.3333, 0.2305], ["Ga", 0.3333, 0.6667, 0.2305], ["Ga", 0.3333, 0.1667, 0.2305], ["Ga", 0.5, 0.5, 0.2305], ["Ga", 0.6667, 0.8333, 0.2305], ["Ga", 0.5, 0.0, 0.2305], ["Ga", 0.6667, 0.3333, 0.2305], ["Ga", 0.8333, 0.6667, 0.2305], ["Ga", 0.8333, 0.1667, 0.2305], ["N", 0.1667, 0.6667, 0.2447], ["N", 0.3333, 1.0, 0.2447], ["N", 0.1667, 0.1667, 0.2447], ["N", 0.3333, 0.5, 0.2447], ["N", 0.5, 0.8333, 0.2447], ["N", 0.5, 0.3333, 0.2447], ["N", 0.6667, 0.6667, 0.2447], ["N", 0.8333, 1.0, 0.2447], ["N", 0.6667, 0.1667, 0.2447], ["N", 0.8333, 0.5, 0.2447], ["N", 0.0, 0.8333, 0.2447], ["N", 1.0, 0.3333, 0.2447], ["H", 0.3333, 1.0, 0.2673], ["H", 0.1667, 0.1667, 0.2673], ["H", 0.3333, 0.5, 0.2673], ["H", 0.5, 0.8333, 0.2673], ["H", 0.6667, 0.6667, 0.2673], ["H", 0.6667, 0.1667, 0.2673], ["H", 0.8333, 0.5, 0.2673], ["H", 0.0, 0.8333, 0.2673], ["H", 1.0, 0.3333, 0.2673], ["O", 0.1809, 0.716, 0.7649], ["O", 0.6342, 0.4988, 0.9107], ["Zr", 0.1616, 0.178, 0.9328], ["Zr", 0.3545, 0.5292, 0.9246], ["Ta", 0.979, 0.0214, 0.762], ["Ta", 0.488, 0.822, 0.8653], ["O", 0.9977, 0.0148, 0.9627], ["Ta", 0.4572, 0.138, 0.746], ["O", 0.0545, 0.0606, 0.7212], ["O", 0.6922, 0.9481, 0.856], ["O", 0.4485, 0.2706, 0.8439], ["Ta", 0.1552, 0.5154, 0.6861], ["O", 0.159, 0.4968, 0.9151], ["O", 0.7923, 0.1571, 0.9003], ["O", 0.0259, 0.7978, 0.7134], ["O", 0.836, 0.1146, 0.6617], ["O", 0.767, 0.5213, 0.8538], ["O", 0.4413, 0.6581, 0.8931], ["O", 0.6495, 0.2109, 0.7434], ["O", 0.1458, 0.3206, 0.9582], ["Zr", 0.7947, 0.581, 0.8101], ["O", 0.4786, 0.4895, 0.9572], ["O", 0.9186, 0.4869, 0.7354], ["O", 0.6435, 0.8225, 0.6597], ["O", 0.622, 0.5606, 0.7131], ["O", 0.3054, 0.0272, 0.7164], ["O", 0.0344, 0.0232, 0.6655], ["O", 0.3232, 0.6608, 0.9568], ["O", 0.8298, 0.694, 0.6614], ["O", 0.6492, 0.3391, 0.6638], ["Ta", 0.6539, 0.9644, 0.6904], ["O", 0.5629, 0.5497, 0.7937], ["O", 0.3879, 0.1804, 0.7806], ["Ta", 0.1548, 0.6551, 0.9386], ["O", 0.873, 0.4367, 0.9065], ["O", 0.6353, 0.3397, 0.9607], ["Ta", 0.41, 0.1079, 0.8696], ["O", 0.7891, 0.896, 0.7641], ["O", 0.7103, 0.8612, 0.9586], ["O", 0.0417, 0.8955, 0.7721], ["O", 0.1434, 0.3389, 0.6646], ["O", 0.3091, 0.6207, 0.6612], ["O", 0.335, 0.3365, 0.9124], ["Ta", 0.3654, 0.7697, 0.7487], ["O", 0.3369, 0.19, 0.9582], ["Zr", 0.9929, 0.1693, 0.6911], ["O", 0.0537, 0.0882, 0.8035], ["O", 0.3007, 0.3723, 0.8054], ["O", 0.0058, 0.5037, 0.9593], ["O", 0.5535, 0.0122, 0.6643], ["O", 0.1775, 0.5198, 0.8111], ["O", 0.2149, 0.0309, 0.8544], ["O", 0.0051, 0.2092, 0.7627], ["O", 0.4906, 0.0166, 0.8534], ["O", 0.2398, 0.647, 0.7171], ["Ta", 0.1074, 0.8754, 0.885], ["O", 0.5065, 0.8612, 0.7155], ["O", 0.2992, 0.7528, 0.8493], ["Zr", 0.6686, 0.003, 0.9322], ["O", 0.6485, 0.3808, 0.7999], ["O", 0.4612, 0.6631, 0.758], ["Ta", 0.8769, 0.8597, 0.9368], ["O", 0.3324, 0.1905, 0.6644], ["Zr", 0.9547, 0.3166, 0.9247], ["Ta", 0.0505, 0.9217, 0.8207], ["O", 0.8419, 0.7035, 0.9598], ["Ta", 0.5037, 0.3342, 0.9346], ["Zr", 0.992, 0.6765, 0.7503], ["O", 0.8962, 0.7428, 0.9019], ["O", 0.0416, 0.3515, 0.7127], ["Ta", 0.6788, 0.6837, 0.6803], ["O", 0.8008, 0.1038, 0.7158], ["O", 0.9868, 0.6221, 0.7994], ["Ta", 0.1919, 0.7225, 0.813], ["O", 0.0336, 0.2, 0.9041], ["O", 0.7984, 0.637, 0.7637], ["O", 0.8387, 0.185, 0.9581], ["O", 0.7982, 0.9271, 0.9081], ["O", 0.5065, 0.6924, 0.8384], ["O", 0.8626, 0.7869, 0.8163], ["O", 0.0484, 0.7664, 0.8492], ["Zr", 0.056, 0.3036, 0.8059], ["O", 0.1688, 0.8019, 0.9616], ["Zr", 0.4994, 0.3463, 0.684], ["Zr", 0.8667, 0.2941, 0.7466], ["O", 0.4608, 0.2904, 0.7252], ["Ta", 0.8719, 0.0623, 0.8715], ["Zr", 0.3982, 0.5925, 0.8047], ["O", 0.212, 0.8989, 0.8081], ["Zr", 0.6611, 0.6916, 0.7512], ["O", 0.1804, 0.8744, 0.662], ["O", 0.54, 0.0087, 0.9608], ["O", 0.3737, 0.7647, 0.7944], ["O", 0.5174, 0.9046, 0.9034], ["O", 0.9584, 0.2113, 0.8436], ["O", 0.0676, 0.9742, 0.9164], ["Ta", 0.4634, 0.3381, 0.8057], ["O", 0.5129, 0.2242, 0.9031], ["O", 0.2956, 0.9734, 0.8991], ["O", 0.7255, 0.8239, 0.71], ["O", 0.9047, 0.3307, 0.7892], ["Ta", 0.1441, 0.9604, 0.6931], ["O", 0.0204, 0.5247, 0.6639], ["O", 0.5176, 0.5228, 0.6607], ["Ta", 0.8028, 0.5475, 0.8934], ["O", 0.1148, 0.7163, 0.9035], ["O", 0.4259, 0.9571, 0.7568], ["O", 0.9723, 0.9674, 0.8597]]}, "structure_after_r2scan": {"lattice_angstrom": [[9.567, 5.524, 0.0], [-9.567, 5.524, 0.0], [0.0, 0.0, 45.07]], "sites_fractional": [["Ga", 0.0021, 0.5019, 0.6228], ["Ga", 0.1718, 0.8357, 0.6222], ["Ga", 0.0049, 0.9991, 0.6239], ["Ga", 0.1679, 0.3329, 0.623], ["Ga", 0.333, 0.6627, 0.6221], ["Ga", 0.3341, 0.1675, 0.6236], ["Ga", 0.5007, 0.5, 0.6193], ["Ga", 0.6663, 0.8336, 0.6186], ["Ga", 0.5067, 0.0016, 0.6249], ["Ga", 0.6688, 0.3327, 0.6236], ["Ga", 0.8385, 0.6688, 0.6206], ["Ga", 0.8355, 0.1613, 0.6227], ["N", 0.1683, 0.6679, 0.6083], ["N", 0.3414, 0.0038, 0.6095], ["N", 0.1677, 0.1669, 0.6087], ["N", 0.3329, 0.4966, 0.6073], ["N", 0.4973, 0.8324, 0.6081], ["N", 0.5021, 0.3327, 0.608], ["N", 0.6693, 0.6669, 0.6069], ["N", 0.838, 0.9966, 0.6075], ["N", 0.6713, 0.1672, 0.6091], ["N", 0.8351, 0.4998, 0.6089], ["N", 0.0048, 0.8352, 0.608], ["N", 0.0001, 0.3329, 0.609], ["Ga", 0.1667, 0.667, 0.5651], ["Ga", 0.3353, 0.0011, 0.5657], ["Ga", 0.1669, 0.1669, 0.5654], ["Ga", 0.3325, 0.4991, 0.5645], ["Ga", 0.4986, 0.8336, 0.5648], ["Ga", 0.5, 0.3324, 0.565], ["Ga", 0.6672, 0.6666, 0.564], ["Ga", 0.8352, 0.0003, 0.5646], ["Ga", 0.6671, 0.1666, 0.5656], ["Ga", 0.8334, 0.4993, 0.5652], ["Ga", 0.001, 0.8345, 0.5649], ["Ga", 1.0, 0.3333, 0.5654], ["N", 0.0, 0.5, 0.5507], ["N", 0.1667, 0.8333, 0.5507], ["N", 0.0, 0.0, 0.5507], ["N", 0.1667, 0.3333, 0.5507], ["N", 0.3333, 0.6667, 0.5507], ["N", 0.3333, 0.1667, 0.5507], ["N", 0.5, 0.5, 0.5507], ["N", 0.6667, 0.8333, 0.5507], ["N", 0.5, 0.0, 0.5507], ["N", 0.6667, 0.3333, 0.5507], ["N", 0.8333, 0.6667, 0.5507], ["N", 0.8333, 0.1667, 0.5507], ["Ga", 0.0, 0.5, 0.5073], ["Ga", 0.1667, 0.8333, 0.5073], ["Ga", 0.0, 0.0, 0.5073], ["Ga", 0.1667, 0.3333, 0.5073], ["Ga", 0.3333, 0.6667, 0.5073], ["Ga", 0.3333, 0.1667, 0.5073], ["Ga", 0.5, 0.5, 0.5073], ["Ga", 0.6667, 0.8333, 0.5073], ["Ga", 0.5, 0.0, 0.5073], ["Ga", 0.6667, 0.3333, 0.5073], ["Ga", 0.8333, 0.6667, 0.5073], ["Ga", 0.8333, 0.1667, 0.5073], ["N", 0.1667, 0.6667, 0.4931], ["N", 0.3333, 1.0, 0.4931], ["N", 0.1667, 0.1667, 0.4931], ["N", 0.3333, 0.5, 0.4931], ["N", 0.5, 0.8333, 0.4931], ["N", 0.5, 0.3333, 0.4931], ["N", 0.6667, 0.6667, 0.4931], ["N", 0.8333, 1.0, 0.4931], ["N", 0.6667, 0.1667, 0.4931], ["N", 0.8333, 0.5, 0.4931], ["N", 0.0, 0.8333, 0.4931], ["N", 1.0, 0.3333, 0.4931], ["Ga", 0.1667, 0.6667, 0.4497], ["Ga", 0.3333, 1.0, 0.4497], ["Ga", 0.1667, 0.1667, 0.4497], ["Ga", 0.3333, 0.5, 0.4497], ["Ga", 0.5, 0.8333, 0.4497], ["Ga", 0.5, 0.3333, 0.4497], ["Ga", 0.6667, 0.6667, 0.4497], ["Ga", 0.8333, 1.0, 0.4497], ["Ga", 0.6667, 0.1667, 0.4497], ["Ga", 0.8333, 0.5, 0.4497], ["Ga", 0.0, 0.8333, 0.4497], ["Ga", 1.0, 0.3333, 0.4497], ["N", 0.0, 0.5, 0.4355], ["N", 0.1667, 0.8333, 0.4355], ["N", 0.0, 0.0, 0.4355], ["N", 0.1667, 0.3333, 0.4355], ["N", 0.3333, 0.6667, 0.4355], ["N", 0.3333, 0.1667, 0.4355], ["N", 0.5, 0.5, 0.4355], ["N", 0.6667, 0.8333, 0.4355], ["N", 0.5, 0.0, 0.4355], ["N", 0.6667, 0.3333, 0.4355], ["N", 0.8333, 0.6667, 0.4355], ["N", 0.8333, 0.1667, 0.4355], ["Ga", 0.0, 0.5, 0.392], ["Ga", 0.1667, 0.8333, 0.392], ["Ga", 0.0, 0.0, 0.392], ["Ga", 0.1667, 0.3333, 0.392], ["Ga", 0.3333, 0.6667, 0.392], ["Ga", 0.3333, 0.1667, 0.392], ["Ga", 0.5, 0.5, 0.392], ["Ga", 0.6667, 0.8333, 0.392], ["Ga", 0.5, 0.0, 0.392], ["Ga", 0.6667, 0.3333, 0.392], ["Ga", 0.8333, 0.6667, 0.392], ["Ga", 0.8333, 0.1667, 0.392], ["N", 0.1667, 0.6667, 0.3778], ["N", 0.3333, 1.0, 0.3778], ["N", 0.1667, 0.1667, 0.3778], ["N", 0.3333, 0.5, 0.3778], ["N", 0.5, 0.8333, 0.3778], ["N", 0.5, 0.3333, 0.3778], ["N", 0.6667, 0.6667, 0.3778], ["N", 0.8333, 1.0, 0.3778], ["N", 0.6667, 0.1667, 0.3778], ["N", 0.8333, 0.5, 0.3778], ["N", 0.0, 0.8333, 0.3778], ["N", 1.0, 0.3333, 0.3778], ["H", 0.3333, 1.0, 0.3552], ["H", 0.1667, 0.1667, 0.3552], ["H", 0.3333, 0.5, 0.3552], ["H", 0.5, 0.8333, 0.3552], ["H", 0.6667, 0.6667, 0.3552], ["H", 0.6667, 0.1667, 0.3552], ["H", 0.8333, 0.5, 0.3552], ["H", 0.0, 0.8333, 0.3552], ["H", 1.0, 0.3333, 0.3552], ["Ga", 0.997, 0.4993, 0.0019], ["Ga", 0.1662, 0.833, 0.0008], ["Ga", 0.9968, 0.0019, 0.0038], ["Ga", 0.1621, 0.3329, 0.9992], ["Ga", 0.331, 0.6671, 0.9991], ["Ga", 0.3327, 0.1681, 0.9999], ["Ga", 0.4964, 0.4989, 0.9983], ["Ga", 0.6666, 0.834, 0.9999], ["Ga", 0.5011, 0.0011, 0.9996], ["Ga", 0.6612, 0.3316, 0.0006], ["Ga", 0.8315, 0.6684, 0.0004], ["Ga", 0.8303, 0.1676, 0.9993], ["N", 0.1655, 0.6652, 0.015], ["N", 0.3332, 0.0012, 0.0135], ["N", 0.1668, 0.1694, 0.0145], ["N", 0.3301, 0.4997, 0.013], ["N", 0.4978, 0.8306, 0.0137], ["N", 0.4964, 0.3349, 0.0147], ["N", 0.6625, 0.6649, 0.0137], ["N", 0.8289, 0.002, 0.0153], ["N", 0.6665, 0.1691, 0.0146], ["N", 0.83, 0.5004, 0.0137], ["N", 0.0001, 0.8342, 0.0149], ["N", 0.9973, 0.3326, 0.0143], ["Ga", 0.1673, 0.6665, 0.0579], ["Ga", 0.3338, 0.0006, 0.0572], ["Ga", 0.1677, 0.168, 0.0577], ["Ga", 0.3332, 0.5001, 0.0567], ["Ga", 0.4996, 0.8327, 0.0571], ["Ga", 0.4994, 0.334, 0.0575], ["Ga", 0.6655, 0.6662, 0.0571], ["Ga", 0.8318, 0.0005, 0.058], ["Ga", 0.667, 0.167, 0.0574], ["Ga", 0.8325, 0.5, 0.0575], ["Ga", 0.0002, 0.833, 0.058], ["Ga", 0.9997, 0.3326, 0.0575], ["N", 0.0, 0.5, 0.0718], ["N", 0.1667, 0.8333, 0.0718], ["N", 0.0, 0.0, 0.0718], ["N", 0.1667, 0.3333, 0.0718], ["N", 0.3333, 0.6667, 0.0718], ["N", 0.3333, 0.1667, 0.0718], ["N", 0.5, 0.5, 0.0718], ["N", 0.6667, 0.8333, 0.0718], ["N", 0.5, 0.0, 0.0718], ["N", 0.6667, 0.3333, 0.0718], ["N", 0.8333, 0.6667, 0.0718], ["N", 0.8333, 0.1667, 0.0718], ["Ga", 0.0, 0.5, 0.1152], ["Ga", 0.1667, 0.8333, 0.1152], ["Ga", 0.0, 0.0, 0.1152], ["Ga", 0.1667, 0.3333, 0.1152], ["Ga", 0.3333, 0.6667, 0.1152], ["Ga", 0.3333, 0.1667, 0.1152], ["Ga", 0.5, 0.5, 0.1152], ["Ga", 0.6667, 0.8333, 0.1152], ["Ga", 0.5, 0.0, 0.1152], ["Ga", 0.6667, 0.3333, 0.1152], ["Ga", 0.8333, 0.6667, 0.1152], ["Ga", 0.8333, 0.1667, 0.1152], ["N", 0.1667, 0.6667, 0.1295], ["N", 0.3333, 1.0, 0.1295], ["N", 0.1667, 0.1667, 0.1295], ["N", 0.3333, 0.5, 0.1295], ["N", 0.5, 0.8333, 0.1295], ["N", 0.5, 0.3333, 0.1295], ["N", 0.6667, 0.6667, 0.1295], ["N", 0.8333, 1.0, 0.1295], ["N", 0.6667, 0.1667, 0.1295], ["N", 0.8333, 0.5, 0.1295], ["N", 0.0, 0.8333, 0.1295], ["N", 1.0, 0.3333, 0.1295], ["Ga", 0.1667, 0.6667, 0.1729], ["Ga", 0.3333, 1.0, 0.1729], ["Ga", 0.1667, 0.1667, 0.1729], ["Ga", 0.3333, 0.5, 0.1729], ["Ga", 0.5, 0.8333, 0.1729], ["Ga", 0.5, 0.3333, 0.1729], ["Ga", 0.6667, 0.6667, 0.1729], ["Ga", 0.8333, 1.0, 0.1729], ["Ga", 0.6667, 0.1667, 0.1729], ["Ga", 0.8333, 0.5, 0.1729], ["Ga", 0.0, 0.8333, 0.1729], ["Ga", 1.0, 0.3333, 0.1729], ["N", 0.0, 0.5, 0.1871], ["N", 0.1667, 0.8333, 0.1871], ["N", 0.0, 0.0, 0.1871], ["N", 0.1667, 0.3333, 0.1871], ["N", 0.3333, 0.6667, 0.1871], ["N", 0.3333, 0.1667, 0.1871], ["N", 0.5, 0.5, 0.1871], ["N", 0.6667, 0.8333, 0.1871], ["N", 0.5, 0.0, 0.1871], ["N", 0.6667, 0.3333, 0.1871], ["N", 0.8333, 0.6667, 0.1871], ["N", 0.8333, 0.1667, 0.1871], ["Ga", 0.0, 0.5, 0.2305], ["Ga", 0.1667, 0.8333, 0.2305], ["Ga", 0.0, 0.0, 0.2305], ["Ga", 0.1667, 0.3333, 0.2305], ["Ga", 0.3333, 0.6667, 0.2305], ["Ga", 0.3333, 0.1667, 0.2305], ["Ga", 0.5, 0.5, 0.2305], ["Ga", 0.6667, 0.8333, 0.2305], ["Ga", 0.5, 0.0, 0.2305], ["Ga", 0.6667, 0.3333, 0.2305], ["Ga", 0.8333, 0.6667, 0.2305], ["Ga", 0.8333, 0.1667, 0.2305], ["N", 0.1667, 0.6667, 0.2447], ["N", 0.3333, 1.0, 0.2447], ["N", 0.1667, 0.1667, 0.2447], ["N", 0.3333, 0.5, 0.2447], ["N", 0.5, 0.8333, 0.2447], ["N", 0.5, 0.3333, 0.2447], ["N", 0.6667, 0.6667, 0.2447], ["N", 0.8333, 1.0, 0.2447], ["N", 0.6667, 0.1667, 0.2447], ["N", 0.8333, 0.5, 0.2447], ["N", 0.0, 0.8333, 0.2447], ["N", 1.0, 0.3333, 0.2447], ["H", 0.3333, 1.0, 0.2673], ["H", 0.1667, 0.1667, 0.2673], ["H", 0.3333, 0.5, 0.2673], ["H", 0.5, 0.8333, 0.2673], ["H", 0.6667, 0.6667, 0.2673], ["H", 0.6667, 0.1667, 0.2673], ["H", 0.8333, 0.5, 0.2673], ["H", 0.0, 0.8333, 0.2673], ["H", 1.0, 0.3333, 0.2673], ["O", 0.1801, 0.7016, 0.7649], ["O", 0.6448, 0.4821, 0.9111], ["Zr", 0.1562, 0.1691, 0.9337], ["Zr", 0.3424, 0.5186, 0.9258], ["Ta", 0.9763, 0.0075, 0.7618], ["Ta", 0.4797, 0.8053, 0.8655], ["O", 0.9891, 0.0131, 0.9632], ["Ta", 0.4557, 0.123, 0.7456], ["O", 0.0529, 0.0459, 0.7209], ["O", 0.6839, 0.9332, 0.8563], ["O", 0.4415, 0.2424, 0.8441], ["Ta", 0.1529, 0.5035, 0.6856], ["O", 0.1498, 0.4948, 0.9143], ["O", 0.7859, 0.1472, 0.8995], ["O", 0.0229, 0.7821, 0.7141], ["O", 0.8389, 0.1111, 0.6617], ["O", 0.7691, 0.5047, 0.8552], ["O", 0.4332, 0.6465, 0.8942], ["O", 0.6471, 0.1918, 0.7427], ["O", 0.1443, 0.3208, 0.9577], ["Zr", 0.7937, 0.565, 0.8119], ["O", 0.4757, 0.4842, 0.957], ["O", 0.9172, 0.4717, 0.7355], ["O", 0.6461, 0.8149, 0.66], ["O", 0.6237, 0.5496, 0.7132], ["O", 0.302, 0.0162, 0.7158], ["O", 0.0342, 0.0134, 0.6653], ["O", 0.3097, 0.6506, 0.957], ["O", 0.8334, 0.6881, 0.6616], ["O", 0.6516, 0.3338, 0.664], ["Ta", 0.653, 0.953, 0.6908], ["O", 0.5636, 0.5346, 0.7946], ["O", 0.3883, 0.163, 0.7808], ["Ta", 0.1384, 0.6458, 0.9379], ["O", 0.8602, 0.413, 0.9075], ["O", 0.6236, 0.3249, 0.9608], ["Ta", 0.3904, 0.076, 0.8701], ["O", 0.7874, 0.8818, 0.7646], ["O", 0.6995, 0.8524, 0.9591], ["O", 0.0418, 0.884, 0.7728], ["O", 0.1459, 0.3321, 0.6645], ["O", 0.3069, 0.6157, 0.6612], ["O", 0.3301, 0.3305, 0.9129], ["Ta", 0.3648, 0.7536, 0.7489], ["O", 0.3292, 0.1846, 0.9587], ["Zr", 0.9943, 0.1589, 0.6909], ["O", 0.0431, 0.0706, 0.8037], ["O", 0.3026, 0.3541, 0.8057], ["O", 0.0005, 0.4991, 0.96], ["O", 0.5541, 0.0039, 0.6648], ["O", 0.1762, 0.5001, 0.81], ["O", 0.2001, 0.0175, 0.8545], ["O", 0.0077, 0.1963, 0.762], ["O", 0.4747, 0.9896, 0.8529], ["O", 0.2408, 0.6284, 0.7178], ["Ta", 0.0773, 0.8644, 0.8843], ["O", 0.5069, 0.8489, 0.7158], ["O", 0.2867, 0.7261, 0.8493], ["Zr", 0.6597, 0.9956, 0.9322], ["O", 0.6494, 0.3664, 0.8009], ["O", 0.4618, 0.6471, 0.7579], ["Ta", 0.8664, 0.8533, 0.9374], ["O", 0.3365, 0.1894, 0.6642], ["Zr", 0.9498, 0.3062, 0.9245], ["Ta", 0.0422, 0.9031, 0.8202], ["O", 0.8389, 0.6993, 0.9603], ["Ta", 0.5005, 0.3282, 0.9334], ["Zr", 0.9888, 0.6591, 0.7508], ["O", 0.8672, 0.7425, 0.9014], ["O", 0.0397, 0.3383, 0.7123], ["Ta", 0.6811, 0.6748, 0.6806], ["O", 0.803, 0.0884, 0.716], ["O", 0.9844, 0.6034, 0.7998], ["Ta", 0.1909, 0.7007, 0.8122], ["O", 0.0294, 0.1908, 0.9043], ["O", 0.7969, 0.6203, 0.7642], ["O", 0.8325, 0.1774, 0.9581], ["O", 0.7919, 0.9271, 0.9093], ["O", 0.4992, 0.6745, 0.8392], ["O", 0.8537, 0.7714, 0.8156], ["O", 0.0228, 0.7476, 0.8504], ["Zr", 0.0517, 0.2852, 0.8059], ["O", 0.1637, 0.796, 0.9611], ["Zr", 0.5022, 0.3401, 0.6846], ["Zr", 0.8647, 0.278, 0.7464], ["O", 0.4622, 0.2786, 0.7255], ["Ta", 0.8615, 0.0522, 0.8718], ["Zr", 0.3989, 0.5737, 0.8048], ["O", 0.2021, 0.8747, 0.8104], ["Zr", 0.6619, 0.677, 0.752], ["O", 0.1784, 0.8634, 0.6621], ["O", 0.5316, 0.0015, 0.9608], ["O", 0.3743, 0.7481, 0.7944], ["O", 0.5097, 0.8927, 0.9034], ["O", 0.952, 0.1983, 0.8437], ["O", 0.0621, 0.965, 0.9187], ["Ta", 0.4623, 0.3178, 0.8066], ["O", 0.4813, 0.1939, 0.9041], ["O", 0.2664, 0.9259, 0.8965], ["O", 0.7249, 0.8116, 0.7106], ["O", 0.8995, 0.3101, 0.7889], ["Ta", 0.1382, 0.9444, 0.6936], ["O", 0.0178, 0.5149, 0.6641], ["O", 0.5185, 0.5168, 0.6609], ["Ta", 0.8207, 0.5475, 0.894], ["O", 0.0462, 0.68, 0.9055], ["O", 0.4186, 0.9403, 0.7564], ["O", 0.9626, 0.9523, 0.8612]]}, "definitions": "The barrier for holes is the channel's valence edge less the insulator's, and that for electrons is the insulator's conduction edge less the channel's. By our own rule, the glass's valence edge passes over one filled level for every 20 anions, which in oxides usually puts it 0.2 to 0.7 eV under the highest, and with nitrogen can put it further. Its conduction edge passes over up to as many empty levels that are spread over fewer than ten atoms.", "run_times": ["r²SCAN and HSE06 on the channel's crystal (4 atoms): 11 s on 16 vCPUs (Intel Xeon).", "melt, quench and vibrations of the glass with PET-MAD, 6 runs (99 atoms): 1,758 to 2,033 s each on 4 vCPUs (AMD EPYC).", "r²SCAN relaxation of the glass in the DFT code, 6 runs (99 atoms): 160 to 727 s each on 16 vCPUs (AMD EPYC, Intel Xeon).", "levels of the glass in the DFT code, once with HSE06 and twice with dielectric-dependent PBE0, 6 runs (99 atoms): 276 to 419 s each on 16 vCPUs (AMD EPYC, Intel Xeon).", "melt and quench of the insulator on the channel with PET-MAD, 10 runs (276 atoms): 641 to 2,430 s each on 16 vCPUs (AMD EPYC, Intel Xeon).", "r²SCAN relaxation of the stack in the DFT code, 10 runs (366 atoms): 401 to 591 s each on 16 vCPUs (AMD EPYC, Intel Xeon)."]}